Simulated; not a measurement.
{"formula": "Au2PtIn", "space_group": "P4/mmm", "property": "Bader charges", "method": {"name": "r²SCAN, with Bader's analysis of the density", "program": "our DFT code", "known_error": "In our tests on over 100 crystals, our DFT code's and VASP's mean charges of an element differed by 0.01 e in the median, and by about 0.3 e at most, in perchlorates, where our DFT code's match a calculation with all the electrons."}, "notes": ["A Bader charge is not an oxidation state: in a salt it's usually smaller, and in an alloy it also counts how the atoms share the space.", "Our own script averages the atoms' charges, and gives any maximum of the density on a bond between two like atoms of a non-metal or metalloid to those atoms.", "Electrons between the atoms, as in an electride, count as an atom's unless the density has a maximum there.", "The values leave out spin–orbit coupling."], "structure": {"cell": {"a": 4.088, "c": 4.188}, "sites": [["Au", "2e", 0, 0.5, 0.5], ["Pt", "1a", 0, 0, 0], ["In", "1c", 0.5, 0.5, 0]], "relaxed_in": "r²SCAN", "starting_structure": "a calculated one from the Alexandria database"}, "values": {"mean_charges_e": {"Au": -0.27, "Pt": -0.47, "In": 1.01}, "mean_basin_volumes_Å3": {"Au": 18.3, "Pt": 19.0, "In": 14.3}}, "ground_state": {"method": "r²SCAN", "program": "our DFT code", "energy_above_hull_meV_per_atom": 86, "magnetic_order": "none"}, "run_times": {"this_property": ["Our DFT code, r²SCAN single point with Bader charges (4 atoms, 2,816 k-points): 19 s on 4 vCPUs (Intel Xeon)."]}}